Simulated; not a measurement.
{"formula": "YGe2", "space_group": "Cmmm", "property": "Seebeck coefficient against doping and temperature", "of": {"carriers": "holes"}, "method": {"name": "Boltzmann equation at a constant relaxation time, on HSE06's bands with spin–orbit coupling, as our own script fitted them to its levels and r²SCAN's", "program": "The DFT code and BoltzTraP2 26.3.1", "known_error": "In our tests on five undoped semimetals at 300 K, it had the wrong sign in two, and missed the measured coefficients by 8 to 79 μV/K, while it gave another, Fe₂VAl, a false gap of about 1 eV. In later tests with the DFT code on ScAs and WSi₂, whose bands overlap by over 1 eV, it had the right signs, and missed their small coefficients by up to 7 μV/K. Our only test on a doped crystal whose bands overlap by over 0.1 eV in r²SCAN was Cu₃SbSe₄, which is really a semiconductor, and there it missed measured coefficients by up to 370 μV/K."}, "notes": ["Each mass is that of one parabolic band with as many holes and the same conductivity or Seebeck coefficient. Those are of the holes alone, and count the undoped crystal's own among them.", "The values without an axis are for grains of all orientations side by side.", "While one sign of carrier conducts, the coefficient depends on how the relaxation time changes with energy, and not on its length. The second set of values has scattering in proportion to the density of states, which in doped crystals missed measurements by more, nearly always falling short, and sometimes had the wrong sign. Among undoped semimetals it had the measured sign in CoSi, NbP, NbAs, TaAs and ScAs, but on r²SCAN's bands not in Fe₂VAl.", "Doping only moves the Fermi level in the static crystal's bands, which is crude at 10²¹ per cm³. Phonon drag and polarons are left out, and whether the crystal can be so doped or so heated isn't calculated."], "caution": "Some of these results are doubtful; see the notes after them.", "structure": {"cell": {"a": 4.058, "b": 31.91, "c": 3.956}, "sites": [["Y", "4i", 0, 0.4298, 0], ["Y", "4j", 0, 0.3125, 0.5], ["Ge", "2a", 0, 0, 0], ["Ge", "2c", 0.5, 0, 0.5], ["Ge", "4i", 0, 0.1479, 0], ["Ge", "4i", 0, 0.2271, 0], ["Ge", "4j", 0, 0.0995, 0.5]], "relaxed_in": "r²SCAN", "starting_structure": "a calculated one from the Materials Cloud three-dimensional crystals database, as copied in the data set Massive Atomic Diversity"}, "values": {"seebeck_coefficient_microvolt_per_K": null}, "ground_state": {"method": "r²SCAN", "program": "dft", "energy_above_hull_meV_per_atom": 75, "magnetic_order": "none"}, "notes_on_the_results": {"notes": ["The interpolation misses further points by about 21 meV, which is more than our check allows. So the figures are only a guide, and aren't counted as this crystal's values.", "The bands are r²SCAN's, corrected by a fit to HSE06's own levels at 51 k-points. Near the edges the fit misses a point that is left out of it by about 11 meV, on average.", "The bands have an overlap of 2.13 eV, against an overlap of 1.84 eV in r²SCAN with spin–orbit coupling. A narrow gap or an overlap can change much with the method, and these results with it.", "Within 0.3 eV of their top, the valence bands have maxima at a point near k = (0.36, 0.99, 0.07) (4 valleys), at a point near k = (0.1, 0, 0.09) (4 valleys, 0.05 eV lower) and at a point near k = (0.16, 0.01, 0) (2 valleys, 0.07 eV lower). Here k is in the reciprocal axes of the conventional cell. Valleys with a barrier of under 15 meV between them count as one.", "BoltzTraP2 interpolated the bands from 747 k-points that symmetry leaves distinct, and misses further points in and around the overlap by about 21 meV.", "If the real crystal has a gap, even HSE06 may leave it too narrow or closed, since the structure was relaxed without one, which can move the bonds that set it.", "The undoped crystal's own electrons and holes change the coefficient by 10 μV/K or more up to 10²¹ per cm³ at 300 K, up to 10²¹ at 600 K and up to 10²¹ at 900 K, and the second set's often at heavier doping and lower temperature too. Those values hang on the overlap, and on giving electrons and holes the same relaxation time.", "The undoped values hang on the overlap, and the coefficient above all on the assumption that electrons and holes have the same relaxation time.", "The highest power factor is sought among the dopings of 10¹⁷ to 10²¹ per cm³ that give the coefficient the carriers' own sign, and leave the Fermi level within 0.5 eV of the overlap. At 600 and 900 K it is still rising at one of those limits. At 300, 600 and 900 K its coefficient is under 100 μV/K in size, so the carriers' own conduction of heat would leave a poor thermoelectric.", "The remaining notes are on the crystal's structure and ground state.", "Another structure of this formula, one built by analogy with a form of TmGe₂, in space group Cmcm, lies 42 meV per atom below the crystal."]}, "run_times": {"this_property": ["r²SCAN+SOC single point with band energies, 14 runs (12 atoms, 216 k-points): from 22 s (bands at 9 k-points) to 53 s (bands at 89 k-points) on 16 vCPUs (AMD EPYC), summing to 9.7 min.", "Gaussian-process model of a hybrid's correction to the bands, 4 runs: 1 to 2 s each on 4 vCPUs, summing to 6 s.", "HSE06+SOC single point with band energies, 6 runs (12 atoms, 25 k-points, light settings): from 3.5 min (bands at 6 k-points) to 8.8 min (bands at 9 k-points) on 32 vCPUs (AMD EPYC), summing to 34 min.", "BoltzTraP2, band interpolation and Boltzmann transport (12 atoms, 19 bands, 747 irreducible k-points): 33 s on 4 vCPUs (Intel Xeon).", "BoltzTraP2, band interpolation and search for valleys (12 atoms, 19 bands, 747 irreducible k-points): 20 s on 4 vCPUs (Intel Xeon).", "Together these used 21 vCPU-hours."]}}